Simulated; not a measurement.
{"formula": "CaRh2P2", "space_group": "I4/mmm", "property": "shifts of the vibrations at Γ with pressure", "method": {"name": "harmonic modes at Γ, from force constants by perturbation theory in r²SCAN, in cells with 2% less and more volume, with the shape and atoms relaxed", "program": "The DFT code, with our own scripts for the modes and their slopes", "known_error": "In our only test on a metal, Sb, the slope was nearly twice the measured one, while in 14 insulators without moments, half of 62 measured slopes, all under 10 cm⁻¹ per GPa, were met within 0.4."}, "notes": ["A Grüneisen parameter is −d ln ν/d ln V, and a slope is that times the frequency over the bulk modulus, both at zero pressure and 0 K.", "In our tests, two codes' Grüneisen parameters differed by up to 0.15 for lines above 170 cm⁻¹, and mostly by up to 0.4 for those from 90 to 150, and none under 90 was compared. For a line near 90 cm⁻¹ that pressure softens fast, they were −5.9 and −4.4.", "In our tests on 20 non-magnetic metals in r²SCAN, 1.5 times the k-points along each axis changed the highest line's Grüneisen parameter by 3% or less in 18, and by 10 and 14% in the other two.", "The k-points can move a metal's low modes far: in our tests a denser mesh raised one by half in one metal, and made a large imaginary one real in another.", "The remaining notes are on the crystal's structure and ground state.", "A real form can lie above another if it is made at high pressure or temperature. DFT can also misrank two forms, as r²SCAN puts rutile above anatase, and hcp Co above bcc."], "caution": "Some of these results are doubtful; see the notes after them.", "values": {"highest_mode_slope_cm-1_per_GPa": 10.4, "highest_mode_gruneisen_parameter": 3.79, "least_gruneisen_parameter_of_modes_from_50_cm-1": 1.76, "modes": [{"frequency_cm-1": 91, "symmetry": "B1g", "allowed_in": "Raman", "gruneisen_parameter": 4.5, "slope_cm-1_per_GPa": 2.8, "kinetic_energy_and_motion": "Rh 100%"}, {"frequency_cm-1": 174, "symmetry": "Eu", "allowed_in": "infrared", "gruneisen_parameter": 2.32, "slope_cm-1_per_GPa": 2.8, "kinetic_energy_and_motion": "Ca 67%, Rh 26%"}, {"frequency_cm-1": 202, "symmetry": "Eg", "allowed_in": "Raman", "gruneisen_parameter": 2.24, "slope_cm-1_per_GPa": 3.1, "kinetic_energy_and_motion": "Rh 87%"}, {"frequency_cm-1": 220, "symmetry": "A2u", "allowed_in": "infrared", "gruneisen_parameter": 2.01, "slope_cm-1_per_GPa": 3.0, "kinetic_energy_and_motion": "Ca 79%, Rh 20%"}, {"frequency_cm-1": 259, "symmetry": "A2u", "allowed_in": "infrared", "gruneisen_parameter": 1.89, "slope_cm-1_per_GPa": 3.4, "kinetic_energy_and_motion": "P 79%; stretches Rh–P"}, {"frequency_cm-1": 277, "symmetry": "Eu", "allowed_in": "infrared", "gruneisen_parameter": 2.19, "slope_cm-1_per_GPa": 4.1, "kinetic_energy_and_motion": "P 73%, Ca 20%; stretches Rh–P"}, {"frequency_cm-1": 295, "symmetry": "Eg", "allowed_in": "Raman", "gruneisen_parameter": 1.76, "slope_cm-1_per_GPa": 3.5, "kinetic_energy_and_motion": "P 87%; stretches Rh–P"}, {"frequency_cm-1": 403, "symmetry": "A1g", "allowed_in": "Raman", "gruneisen_parameter": 3.79, "slope_cm-1_per_GPa": 10.4, "kinetic_energy_and_motion": "P 100%; stretches P–P and Rh–P"}], "bulk_modulus_GPa": 146, "percent_change_of_axes_for_1_percent_of_volume": {"a": 0.35, "c": 0.3}}, "structure": {"cell": {"a": 4.009, "c": 9.684}, "sites": [["Ca", "2a", 0, 0, 0], ["Rh", "4d", 0, 0.5, 0.25], ["P", "4e", 0, 0, 0.3843]], "relaxed_in": "r²SCAN", "starting_structure": "a calculated one from the Materials Project"}, "ground_state": {"method": "r²SCAN", "program": "dft", "energy_above_hull_meV_per_atom": 32, "magnetic_order": "none"}, "notes_on_the_results": {"notes": ["If it's really a metal, free electrons largely hide the infrared lines.", "A separate calculation of its harmonic spectrum, by frozen waves, found no imaginary mode at its own wavevectors.", "The remaining notes are on the crystal's structure and ground state.", "The crystal lies 32 meV per atom above another structure of this formula, one built by analogy with a form of CaIr₂P₂, in space group P3_221."]}, "run_times": {"this_property": ["r²SCAN relaxation in a fixed cell, 5 runs (5 atoms, 1,125 k-points): from 10 s (2 steps) to 15 s (3 steps) on 4 vCPUs (Intel Xeon), summing to 61 s.", "r²SCAN DFPT Γ-point phonons with their ground state, 3 runs (5 atoms, 1,125 k-points): 95 s to 2.2 min each on 16 vCPUs, summing to 5.5 min.", "Together these used 92 vCPU-minutes."]}}